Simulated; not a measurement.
{"formula": "U3TiSb5", "space_group": "P6_3/mcm", "property": "magnetic ground state among collinear orders", "method": {"name": "r²SCAN+rVV10", "program": "dft", "known_error": "On compounds of Ce, Yb and the actinides in our tests, it told rightly whether a magnet has a net moment or is an antiferromagnet in 29 of 41, and gave moments to 30 of 43 that have no magnetic order. Its competing phases and elements may have used any of our builds. Put on one zero, their energies agreed within 0.13 meV per atom in nine of ten, but about one magnetic run in fifty ended in another state."}, "notes": ["The moments are spins alone, and a site's is that within a sphere whose radius is about 0.4 of its atom's shortest bond.", "A label such as Sb1 counts that element's sites, in the structure's order.", "The values with spin–orbit coupling rest on a further run, with no atom moved and the spins started along c. All the others leave it out. A small change in an actinide's spin doesn't show that the coupling matters little.", "The polarisation is averaged over about 0.1 eV.", "A partly filled 5f shell has several states in r²SCAN, and a calculation can end in one that is up to 0.1 eV per atom above the lowest, with another gap and another ranking of the magnetic orders. In our tests, r²SCAN's volumes for metals with moments on uranium ran from 4% too small to 7% too large.", "The moments on uranium are the spins alone, without the orbital moment, which opposes the spin and is usually as large or larger. The real moments on uranium, and their order, may be quite different, and in many such metals they vanish.", "DFT can miss strong correlation in the 5f bands of uranium, so the real states at the Fermi level may be quite different.", "r²SCAN+rVV10 can give a metal moments that are too large, or that the real one lacks, and can choose the wrong order."], "caution": "Some of these results are doubtful; see the notes after them.", "values": {"magnetic_order": "ferromagnetic", "kind_of_order_is_decided_in_this_method": false, "net_moment_μB_per_formula_unit": 8.18, "magnetisation_T": 0.42, "site_moments_μB": {"U": 2.49, "Ti": 0.31, "Sb1": -0.1, "Sb2": -0.09}, "spin_polarisation_at_fermi_level_percent": 50, "with_spin_orbit": {"sizes_of_spin_moments_μB": {"U": 2.32, "Ti": 0.3}, "net_spin_moment_μB_per_formula_unit": 7.66}, "without_it_on_the_same_k_points": {"sizes_of_spin_moments_μB": {"U": 2.48, "Ti": 0.27}, "net_spin_moment_μB_per_formula_unit": 8.04}, "list_of_orders": [{"order": "spins opposed in none of the U–U pairs at 3.71 Å, 1/3 at 4.70 Å and 2/3 at 6.20 Å", "energy_meV_per_magnetic_atom": -0.1}, {"order": "parallel spins", "energy_meV_per_magnetic_atom": 0}, {"order": "spins opposed in none of the U–U pairs at 3.71 Å, 2/3 at 4.70 Å and 1/3 at 6.20 Å", "energy_meV_per_magnetic_atom": 3.9}, {"order": "spins opposed in none of the U–U pairs at 3.71 Å, 2/3 at 4.70 Å and 2/3 at 6.20 Å", "energy_meV_per_magnetic_atom": 4.9}, {"order": "spins opposed in all of the U–U pairs at 3.71 Å, all at 4.70 Å and none at 6.20 Å", "energy_meV_per_magnetic_atom": 74}]}, "structure": {"cell": {"a": 9.236, "c": 6.137}, "sites": [["U", "6g", 0.3869, 0, 0.25], ["Ti", "2b", 0, 0, 0], ["Sb", "4d", "1/3", "2/3", 0], ["Sb", "6g", 0.7406, 0, 0.25]], "relaxed_in": "r²SCAN+rVV10", "starting_structure": "a calculated one from the Materials Project"}, "ground_state": {"method": "r²SCAN+rVV10", "program": "dft", "energy_above_hull_meV_per_atom": 0}, "notes_on_the_results": {"notes": ["By their coarse meshes of k-points, the list's energies can be several meV off.", "The magnetic order is undecided, since the lowest states are too close to rank with confidence. One of them has opposed spins and no net moment, and the values are for another.", "This is the lowest state found from 15 collinear starts. The list's distances and energies, per U, are from rougher runs with fewer k-points, on the structure relaxed from parallel spins. With the two compared states relaxed and with the full k-points, the best other state lies 1.0 meV per U higher. The list leaves out further states, from +22 up."]}}